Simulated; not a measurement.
{"step": "BHOC(CH3)(CHC(CH3)(O))* → BOC(CH3)(CHC(CH3)(O))* + H*", "face": "Pt(111)", "about": "Part of a network of reactions for the thermal atomic layer deposition of Pt on itself. The slab was cut from the crystal at rev-vdW-DF2's lattice (a = 3.954 Å), and is 6.8 Å thick, with its lowest 50% of atoms held. In rev-vdW-DF2's tests of this slab with Cl, CO and an adatom, a finer k-mesh than the energies' moved an energy of adsorption by up to 0.02 eV (1.5%), a wider cell (where the site was the same) by 0.03 eV (1.7%), and more held layers by 0.04 eV (2.7%), where the percentages are of those energies' mean size.", "method": "Plane-wave PAW DFT in our DFT code. rev-vdW-DF2 made the structures and vibrations, from starts that learned potentials proposed, and r²SCAN+rVV10, optB88-vdW and RPBE are single points on those structures. optB88-vdW is close kin to rev-vdW-DF2, so their agreement shows little, and RPBE has no dispersion, so it binds large fragments too weakly. A star marks what is adsorbed. Each fragment is alone in its cell on a clean face, where a film that grows is crowded and rough. Energies are electronic, with no zero-point energy unless they say so. The slab is Pt76, with its lowest 38 atoms held, in a cell of 1.29 nm² by 25 Å, with a dipole correction. Its k-mesh is 2×2 shifted for structures and 3×3 shifted for energies, which are extrapolated from a Gaussian smearing of 0.2 eV. Each energy had a search for lower electronic states. rev-vdW-DF2's also tested for a magnet, and the other methods have spin only where it found one. Wavenumbers are with the slab held still, so by the reduced mass the stretch of a bond to one of its atoms is too low, by up to about half where that atom is much the lighter. Reactants and products are each at their lowest found, and apart, from runs that aren't among those timed here. Atoms count as bonded within 1.22 times the sum of their covalent radii plus 0.1 Å, and hollows of different stacking aren't told apart.", "search": "The learned potential PET-MAD began 18 scans and 40 guesses with the bonds half made, and refined the lowest, which it also tried at 24 other places. Another learned potential climbed from 32 copies of the lowest tops. DFT tried 2 of the lowest paths, and a lower one may exist. Moves between sites and conformers are taken to be faster than the step. One calculator jumped between all these structures, which is the likely cause of any warning on its trajectory's energy.", "known_errors": ["Against 15 barriers of small molecules on Ru, Rh, Ir and NiAl, derived from measurements (three are those of functionals that match molecular beams, one of them RPBE), the mean absolute error was 0.41 eV (46% of the mean size) in rev-vdW-DF2, 0.50 (55%) in r²SCAN+rVV10, 0.35 (39%) in optB88-vdW and 0.16 (18%) in RPBE. On average rev-vdW-DF2 put the 7 from the gas 0.56 eV (77%) too low, the 5 splittings on the surface 0.29 eV (31%) too low and the 3 recombinations 0.28 eV (22%) too high. In rev-vdW-DF2, 29 differences between them of over 0.2 eV (0.87 on average) were 58% off, and 86% had the right sign. So rev-vdW-DF2 missed our pass mark (0.2 eV and 25%, with differences under 50% off and 85% right in sign). RPBE met it. Trends between faces are barely tested. No measured case had a halogen, a precursor or a large ligand, or was on Mo or a silicide.", "A random 162 steps were searched again on PET-MAD alone, about three times as hard and from another seed. In rev-vdW-DF2 its top was over 0.1 eV lower (about 14% of a typical barrier) in 24, and that much higher in 11. Only 10 of the lower ones were converged saddles that lead to the products, and those were at most 0.5 eV lower.", "As a test of the program alone, VASP made r²SCAN+rVV10 single points on the same structures for 1099 steps of smaller fragments without spin. Its barriers differed from our DFT code's by a mean 0.004 eV (0.6% of their mean size), and by at most 0.03."], "outcome": "The top is a saddle that was converged on DFT's forces, with a negative curvature along its mode. DFT relaxations from its two sides gave the structures before and after it. Those could stop at 0.05 eV/Å, so either may be a shelf and no true minimum.", "top_above_the_reactants_eV": {"rev-vdW-DF2": 0.07, "r²SCAN+rVV10": 0.06, "optB88-vdW": 0.11, "RPBE": 0.09, "range": "0.05 eV, of values near zero (0.05 eV without RPBE)"}, "reaction_energy_eV": {"rev-vdW-DF2": -0.62, "r²SCAN+rVV10": -0.79, "optB88-vdW": -0.48, "RPBE": -0.6, "range": "0.31 eV, 50% of their mean size (0.31 eV without RPBE)", "signs": "agree"}, "rates": {"about": "By transition-state theory, at kT/h over the highest in free energy of the top and the two sides, with no tunnelling, diffusion or count of equivalent paths. Where two fragments meet, a constant is per site, and is to be multiplied by both coverages. The adsorbate's atoms vibrate harmonically on a rigid slab, with imaginary modes and those under 50 cm⁻¹ raised to that, which understates the entropy of what is loosely bound.", "°C": [200, 300, 400], "forward": {"rev-vdW-DF2_zero_point_change_to_the_top_eV": -0.06, "rev-vdW-DF2_prefactor_over_the_top_at_300_°C_per_s": "4.1e+12", "log10_rate_constant_per_s": {"rev-vdW-DF2": [12.5, 12.5, 12.6], "r²SCAN+rVV10": [12.6, 12.6, 12.6], "optB88-vdW": [12.0, 12.2, 12.3], "RPBE": [12.3, 12.4, 12.4], "range": [0.6, 0.4, 0.3], "range_without_RPBE": [0.6, 0.4, 0.3]}}, "backward": {"rev-vdW-DF2_zero_point_change_to_the_top_eV": 0.03, "rev-vdW-DF2_prefactor_over_the_top_at_300_°C_per_s": "5.6e+12", "log10_rate_constant_per_s": {"rev-vdW-DF2": [5.1, 6.4, 7.4], "r²SCAN+rVV10": [3.3, 4.9, 6.1], "optB88-vdW": [6.1, 7.3, 8.1], "RPBE": [5.1, 6.4, 7.4], "range": [2.8, 2.4, 2.0], "range_without_RPBE": [2.8, 2.4, 2.0]}}}, "in_rev-vdW-DF2": {"apart": {"BHOC(CH3)(CHC(CH3)(O))*": "B to 2 Pt; C to 1 Pt (×2); O to 1 Pt", "BOC(CH3)(CHC(CH3)(O))*": "B to 3 Pt; C to 1 Pt (×2); O to 1 Pt", "H*": "H to 3 Pt"}, "along_the_path": {"before": {"eV_against_the_top_on_the_structures_mesh": -0.06, "parting_B1–H2_Å": 1.22, "bonded": "B to 2 Pt; C to 1 Pt (×2); O to 1 Pt"}, "top": {"eV_against_the_top_on_the_structures_mesh": 0.0, "parting_B1–H2_Å": 1.28, "bonded": "B to 3 Pt; C to 1 Pt (×2); O to 1 Pt"}, "after": {"eV_against_the_top_on_the_structures_mesh": -0.61, "parting_B1–H2_Å": 3.21, "bonded": "B to 3 Pt; H to 1 Pt; C to 1 Pt (×2); O to 1 Pt"}}, "at_the_top": {"bonds_to_the_slab_Å": {"B1–Pt(s)": [2.12, 2.15, 2.61], "C4–Pt(s)": [2.1], "C9–Pt(s)": [2.15], "O16–Pt(s)": [2.18]}, "own_bonds_Å": {"B1–H2": 1.28, "B1–O3": 1.38, "O3–C4": 1.44, "C4–C5": 1.52, "C4–C9": 1.53, "C9–C11": 1.47, "C11–C12": 1.5, "C11–O16": 1.27}, "bader_charge_e": 0.21, "bader_charges_e": {"B1": 1.47, "O3": -1.26, "C4": 0.42, "C5": 0.03, "C9": -0.06, "C11": 0.82, "C12": 0.01, "O16": -1.05}, "work_function_eV": {"clean": 5.95, "with_it": 5.03}, "d_band_centre_of_the_bonded_atoms_when_clean_eV": -2.18, "largest_move_of_a_slab_atom_Å": 0.18, "wavenumbers_cm-1": "37 51 92 114 137 201 214 235 263 271 288 302 338 372 456 490 513 587 601 619 715 822 903 918 943 970 984 1005 1058 1102 1138 1168 1305 1334 1346 1391 1415 1417 1423 1467 1912 2913 2937 3002 3005 3007 3055 3056", "structure_Å": "B1 0.00 0.00 1.57; H2 -0.40 -1.15 1.98; O3 0.26 0.97 2.52; C4 0.60 2.31 2.15; C5 1.74 2.74 3.06; H6 2.58 2.04 2.95; H7 1.39 2.70 4.11; H8 2.09 3.75 2.84; C9 -0.66 3.17 2.15; H10 -1.48 2.64 2.66; C11 -0.54 4.57 2.57; C12 -1.52 5.11 3.58; H13 -1.51 6.20 3.58; H14 -2.53 4.74 3.36; H15 -1.24 4.74 4.58; O16 0.38 5.34 2.18; Pt(s) -0.77 -2.01 0.10; Pt(s) -1.15 0.76 -0.04; Pt(s) 1.49 -0.32 0.05; Pt(s) 1.18 2.45 0.13; Pt(s) -1.39 3.53 0.16; Pt(s) 0.86 5.25 0.06"}}, "doubts": ["Some of these results are doubtful; see the notes after them."], "notes_on_the_results": {"doubts": ["On a rigid slab the saddle has no imaginary mode, so its lowest one is left out of the rates."]}, "run_times": ["a search for a fragment's poses with the learned potential PET-MAD (92 atoms): 588 s on 16 vCPUs (AMD EPYC).", "a search for a step's saddles with the learned potential PET-MAD (92 atoms): 1,798 s on 16 vCPUs (AMD EPYC).", "rev-vdW-DF2 search for a saddle and its ends in our DFT code, with the learned potential PET-MAD choosing the steps, 2 runs (92 atoms): 630 to 865 s each on 16 vCPUs (AMD EPYC).", "rev-vdW-DF2 relaxation of a slab in our DFT code (76 atoms): 85 s on 16 vCPUs (Intel Xeon).", "rev-vdW-DF2 single point on a slab in our DFT code, with a search for lower electronic states, 3 runs (76 to 92 atoms): 26 to 717 s each on 16 vCPUs (AMD EPYC, Intel Xeon).", "r²SCAN+rVV10 single point on a slab in our DFT code, with a search for lower electronic states, 2 runs (76 to 92 atoms): 201 to 308 s each on 16 vCPUs (AMD EPYC).", "optB88-vdW single point on a slab in our DFT code, with a search for lower electronic states, 2 runs (76 to 92 atoms): 81 to 106 s each on 16 vCPUs (AMD EPYC).", "RPBE single point on a slab in our DFT code, with a search for lower electronic states, 2 runs (76 to 92 atoms): 79 to 88 s each on 16 vCPUs (AMD EPYC, Intel Xeon).", "searches for saddles and their ends with a learned potential, and not DFT (92 atoms): 22 s on one shared H100.", "rev-vdW-DF2 force constants of an adsorbate by finite differences in our DFT code, 3 runs (92 atoms): 864 to 1,535 s each on 16 vCPUs (AMD EPYC, Intel Xeon)."]}